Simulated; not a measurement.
{"film": "amorphous Ga₂O₃", "defect": "none", "method": "Plane-wave PAW DFT in VASP 6.6.1, with the potentials In_d, Ga_d_GW, Zn, O and H, at 450 eV, in a periodic amorphous cell of about 72 metal atoms, made self-consistent at the one k-point (¼, ¼, ¼). Each run begins with a rough one in PBEsol, which in a charged cell gives a BRMIX warning, as it starts from neutral atoms. Every run is a single point at a structure that r²SCAN relaxed in our DFT code, in a cell that a learned potential had quenched. The O K edge is the absorption of X-rays by one O's 1s electron, in the dipole approximation, as the mean of three polarisations. The cell is made self-consistent, without spin, with a whole 1s electron or half of one taken from that O and from the cell, in the meta-GGA r²SCAN or LAK. With that density held, the empty levels are found at four special k-points. A line's energy is its level, plus the cost in total energy of the whole hole in the same functional, plus one constant for each method, which puts crystalline ZnO's highest peak at 537.6 eV, the median of seven published spectra, which span 1.1 eV. Lines are Gaussians, 1 eV wide at half height, and there are no vibrations or excitations of a second electron. Everything is for 528 to 548 eV. The edge is where the cross-section first reaches 0.25 Mb, the mean energy is weighted by it, and a peak is a maximum that stands out by 3% of the highest. An initial-state shift is the depth of r²SCAN's 1s level with no hole, less the mean in the perfect cell. The O were drawn at random. In, Ga and Zn count as bonded to O within 2.65, 2.35 and 2.5 Å, and to H within 2.45, 2.2 and 2.25, and H to O within 1.3.", "film's_making": "The film is modelled by 8 cubic, periodic and stoichiometric cells of 180 atoms, with no surface and no hydrogen of their own. A learned potential cooled each from a melt, at 10 K/ps from 1,900 to 700 K, at no pressure. r²SCAN relaxed the cells to zero pressure, though a cube keeps a shear stress of about 1 GPa, and aged them: it put a vacancy (neutral, and +2) or a proton at each O, or a hydride beside each metal atom, relaxed, undid that and relaxed again, and kept any form that was over 0.04 eV lower with no O–O or metal–metal bond. A wider search can still find lower ones. A sputtered or ALD film isn't made so, and its structure may differ.", "known_errors": "At three sites in r²SCAN with a whole hole, a 3×3×3 mesh in place of the four k-points changed the cross-section by 1% on average, and moved the edge and peaks by at most 0.1 eV, though a faint peak can come or go. No larger cell was tried, and no second code has repeated a spectrum.", "lab_check": "Six measured peaks of crystalline β-Ga₂O₃, In₂O₃ and Mg(OH)₂ were compared with our nearest ones. On the scale that we had fixed beforehand, from the highest peaks of ZnO and MgO, r²SCAN's with a whole hole were 1.0 eV off on average, or 30% of the peaks' spacing, which misses our bar of 15%. That matched different peaks of MgO, so after seeing the spectra we set the scale here on ZnO alone. On it the miss is 0.5 eV (15%) with a whole hole in either functional, which is no fresh test. Half a hole does as well on the oxides, but gives no separate first peak in the hydroxide. The heights weren't checked, and we found no measured spectrum of a film like these or of a defect.", "summary_of": "O K edges", "density_g/cm³": 5.26, "cells": 8, "the edge of an O drawn at random, in eV": {"values": 64, "mean": {"r²SCAN, whole hole": 532.81, "r²SCAN, half a hole": 532.93, "LAK, whole hole": 532.77}, "standard_deviation": {"r²SCAN, whole hole": 0.42, "r²SCAN, half a hole": 0.41, "LAK, whole hole": 0.42}, "least": {"r²SCAN, whole hole": 531.68, "r²SCAN, half a hole": 531.88, "LAK, whole hole": 531.61}, "most": {"r²SCAN, whole hole": 533.82, "r²SCAN, half a hole": 533.96, "LAK, whole hole": 533.77}, "mean_by_the_atom's_neighbours,_or_for_a_hydroxyl's_H_by_its_O's": {"Ga2 (3 values)": {"r²SCAN, whole hole": 531.86, "r²SCAN, half a hole": 532.06, "LAK, whole hole": 531.81}, "Ga3 (56 values)": {"r²SCAN, whole hole": 532.86, "r²SCAN, half a hole": 532.98, "LAK, whole hole": 532.81}, "Ga4 (5 values)": {"r²SCAN, whole hole": 532.86, "r²SCAN, half a hole": 532.9, "LAK, whole hole": 532.8}}}, "the mean energy of an O drawn at random, in eV": {"values": 64, "mean": {"r²SCAN, whole hole": 538.93, "r²SCAN, half a hole": 539.43, "LAK, whole hole": 538.91}, "standard_deviation": {"r²SCAN, whole hole": 0.23, "r²SCAN, half a hole": 0.24, "LAK, whole hole": 0.24}, "least": {"r²SCAN, whole hole": 538.25, "r²SCAN, half a hole": 538.68, "LAK, whole hole": 538.2}, "most": {"r²SCAN, whole hole": 539.37, "r²SCAN, half a hole": 539.87, "LAK, whole hole": 539.35}, "mean_by_the_atom's_neighbours,_or_for_a_hydroxyl's_H_by_its_O's": {"Ga2 (3 values)": {"r²SCAN, whole hole": 538.41, "r²SCAN, half a hole": 538.83, "LAK, whole hole": 538.34}, "Ga3 (56 values)": {"r²SCAN, whole hole": 538.96, "r²SCAN, half a hole": 539.46, "LAK, whole hole": 538.94}, "Ga4 (5 values)": {"r²SCAN, whole hole": 538.96, "r²SCAN, half a hole": 539.45, "LAK, whole hole": 538.96}}}, "film's_spectrum,_as_the_mean_of_64_O": {"cross-section_in_Mb_at_every_0.5_eV_from_528_eV": {"r²SCAN, whole hole": "0.00 0.00 0.00 0.00 0.00 0.00 0.01 0.02 0.07 0.17 0.35 0.64 0.94 1.10 1.05 0.92 0.81 0.79 0.80 0.81 0.81 0.80 0.78 0.76 0.73 0.68 0.62 0.58 0.53 0.49 0.45 0.41 0.38 0.36 0.34 0.33 0.33 0.33 0.33 0.33 0.33", "r²SCAN, half a hole": "0.00 0.00 0.00 0.00 0.00 0.00 0.01 0.03 0.08 0.16 0.29 0.48 0.70 0.90 0.99 0.97 0.91 0.88 0.88 0.90 0.94 0.96 0.95 0.95 0.93 0.88 0.84 0.79 0.73 0.67 0.61 0.55 0.50 0.45 0.43 0.41 0.39 0.39 0.39 0.38 0.38", "LAK, whole hole": "0.00 0.00 0.00 0.00 0.00 0.00 0.01 0.03 0.08 0.18 0.37 0.64 0.92 1.06 1.02 0.90 0.81 0.78 0.78 0.77 0.76 0.75 0.74 0.72 0.69 0.65 0.60 0.56 0.52 0.48 0.45 0.41 0.38 0.35 0.33 0.33 0.32 0.32 0.32 0.32 0.32"}, "peaks_in_eV_(and_Mb)": {"r²SCAN, whole hole": "534.6 (1.10)", "r²SCAN, half a hole": "535.1 (0.99), 538.6 (0.96)", "LAK, whole hole": "534.6 (1.07)"}, "edge_eV": {"r²SCAN, whole hole": 532.76, "r²SCAN, half a hole": 532.87, "LAK, whole hole": 532.72}, "mean_energy_eV": {"r²SCAN, whole hole": 538.94, "r²SCAN, half a hole": 539.43, "LAK, whole hole": 538.91}}}